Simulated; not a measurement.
{"formula": "NaTl2SbCl6", "space_group": "P2_1/c", "property": "spin–orbit splittings at the band edges", "method": {"name": "r²SCAN with spin–orbit coupling", "program": "dft", "known_error": "In our tests on 11 semiconductors with no atom heavier than tellurium, r²SCAN's split-off energies were typically 5% under the measured ones (in Carrier and Wei, arXiv:cond-mat/0403409), while its gaps are usually too narrow, and its spin splittings have had only one test against measurement (Sakano et al., arXiv:1205.3005)."}, "notes": ["The bands, and so the gap, were made self-consistent with spin–orbit coupling, with no atom moved.", "The crystal has an inversion, which with time reversal keeps every level twofold, so no band's spins are split.", "Coordinates of k are in the reciprocal axes of the conventional cell.", "The remaining notes are on the crystal's structure and ground state.", "Without spin–orbit coupling, the gap in r²SCAN+rVV10 of a halide of Tl or Pb is typically about 10% too narrow.", "With spin–orbit coupling a gap in r²SCAN+rVV10 is usually too narrow, so it needn't be nearer the real one than the gap without."], "values": {"r²SCAN_gap_without_the_coupling_eV": 3.44, "r²SCAN_gap_with_the_coupling_eV": 3.26, "valence_top_at": "near k = (0.01, 0.25, 0)", "conduction_bottom_at": "zone-boundary point k = (0.5, 0, 0)", "valence_spin_splitting_meV": 0, "valence_spin_splitting_coefficient_α_eV_Å": 0, "conduction_spin_splitting_meV": 0, "conduction_spin_splitting_coefficient_α_eV_Å": 0}, "structure": {"cell": {"a": 7.057, "b": 7.611, "c": 12.543, "beta": 123.6}, "sites": [["Na", "2a", 0, 0, 0], ["Tl", "4e", 0.2225, 0.078, 0.7505], ["Sb", "2d", 0.5, 0, 0.5], ["Cl", "4e", 0.1466, 0.1867, 0.4579], ["Cl", "4e", 0.2768, 0.7001, 0.4583], ["Cl", "4e", 0.3425, 0.0143, 0.2531]], "relaxed_in": "r²SCAN+rVV10", "starting_structure": "a calculated one from the Open Quantum Materials Database"}, "ground_state": {"method": "r²SCAN+rVV10", "program": "dft", "energy_above_hull_meV_per_atom": 18, "magnetic_order": "none"}, "notes_on_the_results": {"notes": ["Without the coupling, neither edge is a threefold level that lies clear of the other bands, so no split-off energy is given."]}, "run_times": {"this_property": ["r²SCAN single point (20 atoms, 24 k-points): 9 s on 4 vCPUs (AMD EPYC).", "r²SCAN single point (20 atoms, 72 k-points): 16 s on 16 vCPUs (Intel Xeon).", "r²SCAN single point with band energies, 2 runs (20 atoms, 24 k-points): 6 s (bands at 25 k-points) and 13 s (bands at 54 k-points) on 16 vCPUs (AMD EPYC).", "r²SCAN single point with band energies (20 atoms, 24 k-points, bands at 10 k-points): 31 s on 4 vCPUs (Intel Xeon).", "r²SCAN+SOC single point with band energies (20 atoms, 24 k-points, with a search for the band edges over many further k-points): 22 s on 16 vCPUs (AMD EPYC).", "Together these used 18 vCPU-minutes."]}}